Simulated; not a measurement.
{"formula": "MoNi6Zn", "space_group": "P4/mmm", "property": "Bader charges", "method": {"name": "r²SCAN, with Bader's analysis of the density", "program": "our DFT code", "known_error": "In our tests on over 100 crystals, our DFT code's and VASP's mean charges of an element differed by 0.01 e in the median, and by about 0.3 e at most, in perchlorates, where our DFT code's match a calculation with all the electrons."}, "notes": ["Sites are numbered by element in the order of the structure's list, and are given only where an element's atoms differ by 0.05 e or more.", "A Bader charge is not an oxidation state: in a salt it's usually smaller, and in an alloy it also counts how the atoms share the space.", "Our own script averages the atoms' charges, and gives any maximum of the density on a bond between two like atoms of a non-metal or metalloid to those atoms.", "Electrons between the atoms, as in an electride, count as an atom's unless the density has a maximum there."], "values": {"mean_charges_e": {"Mo": 0.8, "Ni": -0.19, "Zn": 0.31}, "charges_of_unlike_sites_e": {"Ni1": -0.25, "Ni2": -0.12, "Ni3": -0.19}, "mean_basin_volumes_Å3": {"Mo": 12.6, "Ni": 11.1, "Zn": 10.7}}, "structure": {"cell": {"a": 3.568, "c": 7.065}, "sites": [["Mo", "1a", 0, 0, 0], ["Ni", "1c", 0.5, 0.5, 0], ["Ni", "1d", 0.5, 0.5, 0.5], ["Ni", "4i", 0, 0.5, 0.2486], ["Zn", "1b", 0, 0, 0.5]], "relaxed_in": "r²SCAN", "starting_structure": "a calculated one from the Open Quantum Materials Database"}, "ground_state": {"method": "r²SCAN", "program": "our DFT code", "energy_above_hull_meV_per_atom": 0, "magnetic_order": "none"}, "run_times": {"this_property": ["Our DFT code, r²SCAN single point with Bader charges (8 atoms, 968 k-points): 54 s on 4 vCPUs (AMD EPYC)."]}}